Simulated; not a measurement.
{"formula": "NdCrGe3", "space_group": "P6_3/mmc", "property": "Bader charges", "method": {"name": "r²SCAN, with Bader's analysis of the density", "program": "our DFT code", "known_error": "In our tests on ten compounds of lanthanides with 4f in the core, our DFT code's charge on the lanthanide was 0.03 to 0.08 e higher than VASP's, and no other element's differed by more."}, "notes": ["A Bader charge is not an oxidation state: in a salt it's usually smaller, and in an alloy it also counts how the atoms share the space.", "Our own script averages the atoms' charges, and gives any maximum of the density on a bond between two like atoms of a non-metal or metalloid to those atoms.", "Electrons between the atoms, as in an electride, count as an atom's unless the density has a maximum there.", "The remaining notes are on the crystal's structure and ground state.", "Nd is calculated as trivalent, with its 4f electrons held in the core, so their moment and levels are left out. Its PAW file is pslibrary's, regenerated with an added f projector that was set by agreement with VASP.", "r²SCAN puts the magnetic metals Cr, Fe and Co too low in energy beside many of their compounds, so one that has been made can seem unstable, most of all where that element is among its competing phases.", "r²SCAN can give a metal moments that are too large, or that the real one lacks, and can choose the wrong order."], "values": {"mean_charges_e": {"Nd": 1.56, "Cr": 0.68, "Ge": -0.75}, "mean_basin_volumes_Å3": {"Nd": 19.6, "Cr": 12.1, "Ge": 21.6}}, "structure": {"cell": {"a": 6.15, "c": 5.884}, "sites": [["Nd", "2c", "1/3", "2/3", 0.25], ["Cr", "2a", 0, 0, 0], ["Ge", "6h", 0.8045, 0.609, 0.25]], "relaxed_in": "r²SCAN", "starting_structure": "a measured one from the Crystallography Open Database"}, "ground_state": {"method": "r²SCAN", "program": "our DFT code", "energy_above_hull_meV_per_atom": 50, "magnetic_order_without_4f_moments": "antiferromagnetic"}, "run_times": {"this_property": ["Our DFT code, r²SCAN single point with Bader charges (20 atoms, 320 k-points, spin-polarised): 44 s on 16 vCPUs (AMD EPYC)."]}}